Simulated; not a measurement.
{"formula": "Cr3Rh4Ge", "space_group": "I4/mmm", "property": "Bader charges", "method": {"name": "r²SCAN, with Bader's analysis of the density", "program": "our DFT code", "known_error": "In our tests on over 100 crystals, our DFT code's and VASP's mean charges of an element differed by 0.01 e in the median, and by about 0.3 e at most, in perchlorates, where our DFT code's match a calculation with all the electrons."}, "notes": ["Sites are numbered by element in the order of the structure's list, and are given only where an element's atoms differ by 0.05 e or more.", "A Bader charge is not an oxidation state: in a salt it's usually smaller, and in an alloy it also counts how the atoms share the space.", "Our own script averages the atoms' charges, and gives any maximum of the density on a bond between two like atoms of a non-metal or metalloid to those atoms.", "Electrons between the atoms, as in an electride, count as an atom's unless the density has a maximum there.", "The remaining notes are on the crystal's structure and ground state.", "r²SCAN puts the magnetic metals Cr, Fe and Co too low in energy beside many of their compounds, so one that has been made can seem unstable, most of all where that element is among its competing phases.", "r²SCAN can give a metal moments that are too large, or that the real one lacks, and can choose the wrong order.", "r²SCAN's large moments on Cr made several metals' volumes over 5% too large in our tests."], "structure": {"cell": {"a": 3.917, "c": 14.227}, "sites": [["Cr", "2a", 0, 0, 0], ["Cr", "4e", 0, 0, 0.2512], ["Rh", "8g", 0, 0.5, 0.1218], ["Ge", "2b", 0, 0, 0.5]], "relaxed_in": "r²SCAN", "starting_structure": "a calculated one from the Alexandria database"}, "values": {"mean_charges_e": {"Cr": 0.89, "Rh": -0.72, "Ge": 0.18}, "charges_of_unlike_sites_e": {"Cr1": 0.96, "Cr2": 0.86}, "mean_basin_volumes_Å3": {"Cr": 10.2, "Rh": 16.4, "Ge": 12.9}}, "ground_state": {"method": "r²SCAN", "program": "our DFT code", "energy_above_hull_meV_per_atom": 7, "magnetic_order": "antiferromagnetic"}, "run_times": {"this_property": ["Our DFT code, r²SCAN single point with Bader charges (16 atoms, 392 k-points, spin-polarised): 33 s on 16 vCPUs (AMD EPYC)."]}}